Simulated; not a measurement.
{"formula": "TiS2", "space_group": "P-3m1", "property": "lattice thermal conductivity", "of": {"temperature_K": 600}, "method": {"name": "the phonons' Boltzmann equation with three-phonon, four-phonon and isotope scattering, and wave-like tunnelling between branches, on forces from r²SCAN+rVV10", "program": "The DFT code, phono3py 4.13 and FourPhonon 1.3, with our own scripts for the force constants", "known_error": "In our tests near 300 K, some in PBEsol, crystals that were too anharmonic for this method or had imaginary modes came out at 0.3 to 4 times the measured value."}, "notes": ["Wavevectors q are in the reciprocal axes of the conventional cell."], "caution": "Some of these results are doubtful; see the notes after them.", "values": {}, "structure": {"cell": {"a": 3.411, "c": 5.74}, "sites": [["Ti", "1a", 0, 0, 0], ["S", "2d", "1/3", "2/3", 0.2448]], "relaxed_in": "r²SCAN+rVV10", "starting_structure": "a calculated one from the Materials Project"}, "measured": ["The measured thermal conductivity of the lattice is 6.3 W/(m K), in the basal plane, in a crystal with 1 to 1.5% excess titanium, at 300 K (quoted by Daou et al., arXiv:1504.04135, 2015).", "Defects scatter too, so a real sample's value tends to lie below a perfect crystal's."], "ground_state": {"method": "r²SCAN+rVV10", "program": "dft", "energy_above_hull_meV_per_atom": 0, "magnetic_order": "none"}, "notes_on_the_results": {"notes": ["The conductivity isn't settled, since at 600 K the calculated widths of its phonons are on average 14.1% of their frequencies, and we trust this perturbation theory only up to 8%. The fitted force constants give no imaginary phonon.", "The solution itself came to 4.00 W/(m K), as a mean over directions. That and the figures below may be far off, and count as no values. In our tests, crystals that were too anharmonic mostly came out at 0.4 to 0.9 times their measured conductivities, but CuI at 4 times. The force constants were fitted to the forces in 96 randomly displaced supercells, without the long-range forces of Born charges, for which the crystal's gap in r²SCAN+rVV10 is too narrow.", "By direction, the solution came to 5.30 W/(m K) in the plane of a and b, and 1.40 along c. Across weak bonds the value is the least sure: in three layered crystals, other random supercells moved it by 11 to 24%, and the ratio of the best direction to the worst by up to 37%.", "The heat capacity is 2.08 MJ/(m³ K). In displacements as large as classical thermal motion's, the cubic forces are 24% of the harmonic ones. The strongest bonds set that figure, which says little of a loosely held atom. Over all the modes, most of which carry little heat, the phonons' widths are on average 14.1% of their frequencies. Four-phonon collisions make 17% of the scattering of those that carry the heat.", "Half of the heat is carried by phonons below 61 cm⁻¹, and nine tenths below 175, in a spectrum that reaches 404. Half is carried by free paths of over 24 nm, in modes that hold 1.1% of the heat capacity. Half is carried by phonons that are faster than 4.0 km/s, and half by those that live longer than 6.6 ps. These medians follow whichever modes still carry the heat, so more scattering can raise them. Those figures are of the mean over directions. In the worst one, half of the heat is carried by modes that hold 0.09% of the heat capacity, and the carriers' velocities have a median component that way of 2.1 km/s, and their lifetimes a median of 22 ps. In the best, those are 0.80%, 3.5 km/s and 4.6 ps.", "By frequency, in steps of 25 cm⁻¹ from zero, the shares of the heat are 11, 32, 19, 10, 6, 8, 4, 3, 2 and 1%, with 4% above 250. By branch, counted from the lowest at each wavevector, the first 6 carry 24, 24, 45, 2, 1 and 0%, and the other 3 together 3%.", "These are the 8 modes with the largest shares of the heat on this mesh of 5,733 wavevectors, each with its number of equivalent wavevectors, its frequency, speed and lifetime, and their joint share: branch 3 at q = (1/21, 0, 0), ×6, 37 cm⁻¹, 6.8 km/s, 18 ps, 3.3%; branch 3 at q = (1/21, 0, 1/13), ×6, 38 cm⁻¹, 6.6 km/s, 20 ps, 2.8%; branch 3 at q = (0, 1/21, 1/13), ×6, 39 cm⁻¹, 6.5 km/s, 18 ps, 2.4%; branch 2 at q = (1/21, 0, 0), ×6, 23 cm⁻¹, 4.2 km/s, 34 ps, 2.3%; branch 3 at q = (1/21, 0, 2/13), ×6, 41 cm⁻¹, 5.5 km/s, 22 ps, 1.6%; branch 3 at q = (1/21, 1/21, 1/13), ×12, 64 cm⁻¹, 6.5 km/s, 7.3 ps, 1.6%; branch 2 at q = (0, 1/21, 1/13), ×6, 24 cm⁻¹, 3.9 km/s, 33 ps, 1.6%; branch 2 at q = (1/21, 0, 1/13), ×6, 26 cm⁻¹, 4.0 km/s, 28 ps, 1.5%. The modes nearest Γ also stand for the longer waves that the mesh misses, so their shares, and those of the lowest frequencies, depend on the mesh. The four-phonon rates are sampled at random, so the lifetime and share of a mode that is scattered mostly that way can be far off.", "It would be 21% higher without four-phonon scattering, the same with one isotope of each element, and 2% lower by relaxation times, which treat every collision as resisting the flow. Tunnelling between modes gives 8% of it, or 0.30 W/(m K), which is left out of the shares of the heat above. Our own correction for the longest sound waves, which phono3py's mesh samples poorly, gives 8% of the conductivity. In grains of 100 nm, whose walls scatter every phonon, it is 3.02 W/(m K), or 76% as much. Of the heat in those grains, tunnelling aside, half is carried below 73 cm⁻¹ and nine tenths below 194, and the lowest three branches carry 91%. With the bulk crystal's tunnelling, the conductivity within such a grain is 4.09 W/(m K) along a, 4.09 along b and 0.86 along c. Tunnelling isn't calculated again for the mean values without four-phonon scattering, with one isotope of each element and in grains, but is held at 0.30 W/(m K).", "By the fitted force constants, the lowest optical mode at Γ is 146 cm⁻¹, moving the atoms mostly perpendicular to c, with 57% of its kinetic energy on Ti and 43% on S; and the lowest mode of the waves that double the cell, at A, is 38 cm⁻¹, moving the atoms mostly perpendicular to c, with 53% of its kinetic energy on S and 47% on Ti. Under 40 cm⁻¹ the fit can be off by tens of cm⁻¹, and can hide a weak instability.", "At 600 K its phonons are strongly damped. Heat then also shifts their frequencies, which is left out, and can change the value by a third or more.", "A separate calculation of its harmonic spectrum, by frozen waves, found no imaginary mode at its own wavevectors.", "The remaining notes are on the crystal's structure and ground state.", "The crystal's relaxation began in space group P-3m1 with 9 atoms in the primitive cell, and ended within 0.03 Å of a smaller cell in that group.", "In r²SCAN+rVV10, a gap as narrow as this crystal's is often half the real one, or less."]}, "run_times": {"this_property": ["Drawing of randomly displaced supercells: 1 s on 4 vCPUs (AMD EPYC).", "r²SCAN+rVV10 single point, 100 runs: from 6 s (18 atoms, 48 k-points) to 46 s (30 atoms, 100 k-points) on 16 vCPUs (AMD EPYC), summing to 26 min.", "phono3py and FourPhonon, phonon Boltzmann transport with three-phonon scattering and randomly sampled four-phonon processes, after a fit of force constants to given forces (3 atoms, 5,733 three-phonon q-points): 6.3 min on 16 vCPUs (AMD EPYC).", "Together these used 8.5 vCPU-hours."]}}